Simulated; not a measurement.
{"formula": "Ti4CoRh", "space_group": "P4/mmm", "property": "optical response and colour of a metal", "method": {"name": "r²SCAN", "program": "dft", "known_error": "In our tests on 21 metals, its reflectance near 633 nm missed the measured one by 4 percentage points in the median, but by 19 to 28 in copper, TiN and AuAl₂, and in an earlier test by 38 in VN."}, "notes": ["The spectrum is that of independent particles, without local fields or spin–orbit coupling. The free electrons' damping isn't calculated, but taken as 0.1 eV. The transitions between bands are smeared by 0.1 eV, and their lifetimes, which would smooth peaks and dips, are left out.", "A reflectance is a flat surface's at normal incidence, and the colour is that of its mirror reflection in daylight. They and ε are means over polarisations. The film is free-standing and has that mean ε, and the sunlight is AM1.5G. The sphere is far smaller than the wavelength, and a value for a range is a mean over photon energy. The dip is the lowest clear local minimum from 390 to 750 nm, and its place is only rough.", "These are the figures of the magnetic order that is given, and can change much with that order. The plasma energy and colour can be far off if the moments are false.", "The lowest plasmon is taken as the first energy at which ε₁ rises through zero with an ε₂ under 2, or under 5 if that zero is sharp. The strongest peak of energy loss can lie far higher. Over 8 eV ε₁ often grazes zero, so the plasmon can be many eV wide, and another zero could have counted. Its energy hasn't been tested against measurement.", "The remaining notes are on the crystal's structure and ground state.", "r²SCAN puts the magnetic metals Cr, Fe and Co too low in energy beside many of their compounds, so one that has been made can seem unstable, most of all where that element is among its competing phases.", "r²SCAN can give a metal moments that are too large, or that the real one lacks, and can choose the wrong order."], "caution": "The crystal's structure or ground state is in some doubt; see the notes after the results.", "structure": {"cell": {"a": 3.03, "c": 9.687}, "sites": [["Ti", "2g", 0, 0, 0.3359], ["Ti", "2h", 0.5, 0.5, 0.1527], ["Co", "1a", 0, 0, 0], ["Rh", "1d", 0.5, 0.5, 0.5]], "relaxed_in": "r²SCAN", "starting_structure": "a calculated one from the Open Quantum Materials Database"}, "values": {"unscreened_plasma_energy_of_free_electrons_eV": 3.6, "least_unscreened_plasma_energy_over_polarisations_eV": 2.05, "polarisation_of_plasmon_and_onset": "across c", "lowest_plasmon_eV": 11.63, "interband_onset_eV": null, "reflectance_percent": {"450 nm": 53, "550 nm": 60, "633 nm": 60, "650 nm": 59}, "permittivity_at_633_nm": {"ε1": 4.1, "ε2": 33}, "dip_in_reflectance": {"wavelength_nm": 400, "reflectance_percent": 49}, "interband_ε2": {"0.5 eV": 64, "0.75 eV": 43, "1 eV": 36, "1.25 eV": 36, "1.5 eV": 29, "2 eV": 33, "3 eV": 16, "5 eV": 11}, "colour_CIELAB": {"L*": 82, "a*": -1, "b*": 5, "C*": 5}, "sunlight_absorbed_by_an_opaque_piece_percent": 41, "daylight_through_a_10_nm_film_percent": 16, "width_of_hyperbolic_range_eV": 0.0, "absorption_of_a_small_sphere_in_water_um2_per_um3": {"400 to 700 nm": 12, "700 to 1350 nm": 4.0}, "mean_interband_ε2_from_800_to_2500_nm": 40}, "ground_state": {"method": "r²SCAN", "program": "dft", "energy_above_hull_meV_per_atom": 13, "magnetic_order": "antiferromagnetic", "kind_of_order_is_decided_in_this_method": false}, "notes_on_the_results": {"notes": ["The free electrons' plasma energy is 3.60 eV (4.2 across c and 2.0 along c). The plasmon is given for light polarised across c, where the crystal conducts best. That polarisation's ε₁ first rises through zero at 0.83 eV, but with an ε₂ of 41 that is too damped to count as a plasmon. The lowest zero that is sharp, or has little loss, is the plasmon at 11.63 eV.", "For light polarised across c, the ε₂ of the transitions between bands is already over 1 at 0.3 eV, the lowest energy that is looked at, so no onset is given. A clear window, in which it stays under 1 just above the plasmon, is looked for only where the plasmon lies under 5 eV.", "The absorption of a small sphere of it in water has no strong, clear peak between 0.5 and 5 eV, but rises to 43 μm² per μm³ by 5 eV. The sphere's plasmon needs ε₁ near −3.5 and a small ε₂.", "From 2.05 eV to 3.08 eV, ε₁ is negative for one polarisation and positive for another, and that is the widest of several such stretches. But to count as hyperbolic it has to be larger in size than ε₂ in both, and no such range is 0.05 eV wide. Within that stretch it comes nearest at 2.40 eV, where ε is −4.7 + 22i across c and 3.4 + 21i along c.", "The remaining notes are on the crystal's structure and ground state.", "The magnetic order is undecided, since the lowest states are too close to rank with confidence."]}, "run_times": {"this_property": ["r²SCAN single point with independent-particle optics (12 atoms, 512 k-points, 128-point k-mesh for the optics, 200 bands, k·p interpolation between the k-points, spin-polarised): 78 s on 16 vCPUs (AMD EPYC)."]}}